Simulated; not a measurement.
{"formula": "NaPmIn2I6", "space_group": "R3", "property": "band gap", "method": {"name": "HSE06, without phonons or spin–orbit coupling, but for the values that name the coupling", "program": "our DFT code", "known_error": "In our tests on six semiconductors with 4f electrons in the core, HSE06's gap was narrower than the measured one, mostly an edge of absorption, by 0.35 eV on average and by up to 0.6."}, "notes": ["Real 4f levels can lie within the gap, and absorb light below it.", "Coordinates of k are in the reciprocal axes of the conventional cell.", "The remaining notes are on the crystal's structure and ground state.", "Pm is calculated as trivalent, with its 4f electrons held in the core, so their moment and levels are left out. Its PAW file is pslibrary's, regenerated with an added f projector that was set by agreement with VASP.", "The ground state's values with spin–orbit coupling are our DFT code's without it, plus the changes that VASP finds in r²SCAN, since our DFT code can't add it with our PAW files that hold 4f electrons in the core."], "structure": {"cell": {"a": 8.421, "c": 20.724}, "sites": [["Na", "3a", 0, 0, 0], ["Pm", "3a", 0, 0, 0.4943], ["In", "3a", 0, 0, 0.2847], ["In", "3a", 0, 0, 0.7929], ["I", "9b", -0.0041, 0.3968, 0.2396], ["I", "9b", 0.0646, 0.7089, 0.0696]], "relaxed_in": "r²SCAN+rVV10", "starting_structure": "a calculated one from the Alexandria database"}, "values": {"band_gap_eV": 3.24, "gap_type": "indirect", "valence_top_at": "Γ", "conduction_bottom_at": "zone-boundary point k = (0.5, 0, 0.5)", "least_direct_gap_eV": 3.34, "least_direct_gap_at": "Γ", "band_gap_with_spin_orbit_eV": 3.17, "least_direct_gap_with_spin_orbit_eV": 3.26}, "ground_state": {"method": "r²SCAN+rVV10", "program": "our DFT code", "energy_above_hull_meV_per_atom": 54, "band_gap_eV": 2.79, "band_gap_with_spin_orbit_eV": 2.72, "magnetic_order_without_4f_moments": "none"}, "notes_on_the_results": {"notes": ["The gap with spin–orbit coupling is HSE06's, less the 0.07 eV that the coupling takes from the gap in VASP's r²SCAN on this structure. That is only an estimate. The least direct gap with it is estimated in the same way. The coupling can't be added in our DFT code, since our PAW files with 4f electrons in the core are only scalar-relativistic."]}, "run_times": {"this_property": ["Our DFT code, HSE06 single point with band energies (10 atoms, 3×3×3 k-mesh, bands at 4 k-points): 2.1 min on 16 vCPUs (Intel Xeon)."]}}